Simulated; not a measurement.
{"formula": "InAs0.378Sb0.622", "space_group": "F-43m", "property": "random alloy", "of": {"alloy": "InAs1-xSbx", "x": 0.622}, "method": {"name": "r²SCAN+rVV10 on a special quasirandom cell of 90 atoms, at 0 K and without the entropy of mixing; the gap is HSE06's without spin–orbit coupling, self-consistent on one k-point, plus what a dense mesh adds in the end members, and with degenerate band edges averaged", "program": "The DFT code, and icet 4.0 for the arrangement", "known_error": "In our tests on 14 alloys of tetrahedral semiconductors, the gap (with spin–orbit coupling, where that was calculated) was on average 0.2 eV narrower than the measured one (mostly at low temperature); outside the nitrides the bowing was on average 0.1 eV off, and usually too small; and six alloys' interaction parameters lay on average 0.03 eV from those fitted to phase diagrams, usually above."}, "notes": ["The distances are means over each shared site's 4 nearest atoms.", "The formation energy is relative to fcc In, grey As and rhombohedral Sb.", "Our list of phases has no other structure of this formula, so none was compared."], "structure": {"cell": {"a": 6.354}, "sites": [["In", "4a", 0, 0, 0], [{"As": 0.378, "Sb": 0.622}, "4c", 0.25, 0.25, 0.25]], "relaxed_in": "r²SCAN+rVV10", "starting_structure": "one between the relaxed InAs and InSb, both begun in the structure of InAs, which is a measured one from the Crystallography Open Database"}, "values": {"band_gap_eV": 0.24, "band_gap_with_spin_orbit_eV": 0.05, "gap_type": "direct", "valence_top_at": "Γ", "conduction_bottom_at": "Γ", "bowing_at_this_x_eV": 0.65, "end_members_gaps_in_this_structure_eV": {"InAs": 0.43, "InSb": 0.37}, "mixing_energy_meV_per_atom": 15.3, "interaction_parameter_eV_per_shared_site": 0.13, "formation_energy_eV_per_atom": -0.246, "density_g_per_cm3": 5.67, "volume_Å3_per_atom": 32.06, "volume_above_vegards_law_percent": -0.1, "mean_nearest_neighbour_distances_Å": {"In–As": 2.66, "In–Sb": 2.81}}, "ground_state": {"method": "r²SCAN+rVV10", "program": "dft", "energy_above_hull_meV_per_atom": 15}, "notes_on_the_results": {"notes": ["The gap with spin–orbit coupling is HSE06's, less the 0.19 eV by which the coupling raises the valence top in r²SCAN+rVV10 in this cell.", "The structure is the supercell's average, in InAs's symmetry, and the atoms lie up to 0.24 Å from its sites. A learned potential took the relaxation's first steps, and DFT finished it."]}, "run_times": {"this_property": ["The learned potential PET-MAD, first guess at the structure, which DFT may not use, 2 runs (2 atoms): 10 to 11 s each on 4 vCPUs.", "r²SCAN+rVV10 single point, 10 runs (2 atoms): from 1 s (6×6×6 k-mesh, light settings) to 12 s (6×6×6 k-mesh, spin-polarised) on 4 vCPUs, summing to 44 s.", "r²SCAN+rVV10 relaxation, 2 runs (2 atoms, 4 steps): 8 s (11×11×11 k-mesh) and 22 s (12×12×12 k-mesh) on 4 vCPUs.", "r²SCAN+rVV10 relaxation (90 atoms, 2×2×2 k-mesh, 4 steps): 43 min on 16 vCPUs (AMD EPYC).", "r²SCAN+rVV10 single point with band energies, 8 runs (2 atoms): from 2 s (7×7×7 k-mesh, bands at 2 k-points) to 5 s (7×7×7 k-mesh, bands at 8 k-points) on 4 vCPUs, summing to 25 s.", "r²SCAN+rVV10 single point with band energies (90 atoms, 1 k-point, bands at 5 k-points): 9.2 min on 16 vCPUs (AMD EPYC).", "The learned potential PET-MAD, relaxations of the shaken end members, with the choice of their supercell (90 atoms): 35 s on 4 vCPUs (Intel Xeon).", "HSE06 single point with band energies, 4 runs (2 atoms, bands at 2 k-points): from 12 s (45 k-points) to 21 s (7×7×7 k-mesh) on 16 vCPUs, summing to 64 s.", "icet and the learned potential PET-MAD, search for a special quasirandom structure, and its relaxation to start DFT from (90 atoms): 40 s on 4 vCPUs (AMD EPYC).", "r²SCAN+rVV10+SOC single point with band energies, 2 runs (2 atoms, 45 k-points, bands at 2 k-points): 7 to 9 s each on 4 vCPUs (AMD EPYC).", "r²SCAN+rVV10+SOC single point with band energies (90 atoms, 1 k-point, bands at 1 k-point): 34 min on 32 vCPUs (Intel Xeon).", "HSE06 single point with unfolded bands (90 atoms, 1 k-point, bands at 2 k-points): 63 min on 32 vCPUs (Intel Xeon).", "Together these used 66 vCPU-hours.", "Its runs, timed or not, include those on its pure end members."]}}